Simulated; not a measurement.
{"formula": "Sr6InGa2", "space_group": "Immm", "property": "orbital make-up of the electronic states", "method": {"name": "r²SCAN, with Löwdin's projections of the states", "program": "our DFT code", "known_error": "In our tests on 61 crystals, our DFT code and VASP agreed within 0.05 eV on a centre and 1 point on a share nine times in ten, but another choice of orbitals often changes a share by 10 to 60% of itself, and typically moves a centre by 0.1 eV, or by 0.3 for an early metal's d and 0.7 for a metal's p."}, "notes": ["Our DFT code projects the states on free atoms' orbitals, made orthogonal by Löwdin's method, and our own script averages over energy, so counts and shares are approximate."], "caution": "The crystal's structure or ground state is in some doubt; see the notes after the results.", "structure": {"cell": {"a": 10.691, "b": 11.104, "c": 11.705}, "sites": [["Sr", "8l", 0, 0.1861, 0.2486], ["Sr", "8m", 0.3174, 0, 0.3357], ["Sr", "8n", 0.2766, 0.1772, 0], ["In", "2a", 0, 0, 0], ["In", "2c", 0.5, 0.5, 0], ["Ga", "4g", 0, 0.3231, 0], ["Ga", "4j", 0.5, 0, 0.1068]], "relaxed_in": "r²SCAN", "starting_structure": "a calculated one from the Alexandria database"}, "values": {"filled_shells": null, "shares_at_the_fermi_level_percent": null}, "ground_state": {"method": "r²SCAN", "program": "our DFT code", "energy_above_hull_meV_per_atom": 35, "magnetic_order": "ferromagnetic"}, "notes_on_the_results": {"notes": ["A run for this analysis departs from the ground state's: a moment differs by 0.24 μB. So one of the two isn't converged, or they are in different states. For that reason its figures, which follow, don't count as the crystal's values. Filled states per atom, of the shells that this analysis covers, with their centre, and in brackets their mean energies around the 10% and the 90% mark: In 5s, 1.7 electrons at −4.71 eV (−5.50 to −2.76); In 5p, 3.5 electrons at −0.69 eV (−1.95 to −0.10); Ga 4s, 1.6 electrons at −5.60 eV (−7.01 to −3.08); Ga 4p, 3.1 electrons at −0.99 eV (−2.87 to −0.16). Energies are from the Fermi level, and states are counted down to −17 eV. A shell may have gaps between its marks, and a little weight in a distant band can pull either one far out.", "A run for this analysis departs from the ground state's: a moment differs by 0.24 μB. So one of the two isn't converged, or they are in different states. For that reason its figures, which follow, don't count as the crystal's values. States at the Fermi level, per eV and per atom of each element: Sr 4d 0.542, In 5s 0.016, In 5p 1.065, Ga 4s 0.010 and Ga 4p 0.744. So the states there are 51% Sr 4d, 17% In 5p, 23% Ga 4p and 9% in other orbitals. The d shell of Sr is wide enough to take in part of its neighbours' states, so its share can be too high. All the states, of both spins, per eV and atom: 0.710 at the Fermi level. Below it they average 1.426 over 0.3 eV and 0.808 over 1.5 eV, and above it 0.762 and 0.649. Within 1.5 eV of the Fermi level, and averaged over about 0.1 eV, that density is highest (1.54) at −0.20 eV, and stays above half of that from −0.58 to −0.03 eV. It is lowest (0.30) at +0.90 eV.", "The remaining notes are on the crystal's structure and ground state.", "DFT often gives a metal weak moments that the real one lacks, so this one's may not be real."]}, "run_times": {"this_property": ["Our DFT code, r²SCAN single point with density of states, 8 runs (18 atoms, 9×9×9 k-mesh for the density of states, spin-polarised): from 5.5 min to 9.7 min (both of those: 5×5×5 k-mesh) on 16 vCPUs, summing to 60 min.", "Of these, the runs added for the analysis of the shells (methods run: r²SCAN) used 7.5 vCPU-hours.", "Of these, the runs added for the analysis of the Fermi level (methods run: r²SCAN) used 8.5 vCPU-hours.", "A calculation may also rest on runs that weren't added for it."]}}